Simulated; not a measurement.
{"formula": "YFe11Si", "space_group": "C2/m", "property": "magnetic ground state among collinear orders", "method": {"name": "r²SCAN", "program": "dft", "known_error": "On metals of V to Ni other than oxides and halides in our tests, it told rightly whether a magnet has a net moment or is an antiferromagnet in 82 of 96, made strong magnets' net moments 14% too large on average, and gave moments to 13 of 22 that have no magnetic order. Its competing phases and elements may have used any of our builds. Put on one zero, their energies agreed within 0.13 meV per atom in nine of ten, but about one magnetic run in fifty ended in another state."}, "notes": ["The moments are spins alone, and a site's is that within a sphere whose radius is about 0.4 of its atom's shortest bond.", "A label such as Fe1 counts that element's sites, in the structure's order.", "Moments that are too large can reverse the polarisation's sign, as they do in iron.", "r²SCAN puts the magnetic metals Cr, Fe and Co too low in energy beside many of their compounds, so one that has been made can seem unstable, most of all where that element is among its competing phases.", "In our tests r²SCAN made most magnetic metals' net moments too large, a few by over half. A weak moment can be several times too large, and even a large one may not be real."], "caution": "Some of these results are doubtful; see the notes after them.", "structure": {"cell": {"a": 4.788, "b": 11.878, "c": 6.473, "beta": 112.22}, "sites": [["Y", "2a", 0, 0, 0], ["Fe", "2d", 0, 0.5, 0.5], ["Fe", "4e", 0.25, 0.25, 0], ["Fe", "8j", 0.1143, 0.3868, 0.2263], ["Fe", "8j", 0.1825, 0.1794, 0.3591], ["Si", "2c", 0, 0, 0.5]], "relaxed_in": "r²SCAN", "starting_structure": "a calculated one from the Alexandria database"}, "values": {"magnetic_order": "ferromagnetic", "kind_of_order_is_decided_in_this_method": true, "net_moment_μB_per_formula_unit": 27.45, "magnetisation_T": 1.88, "site_moments_μB": {"Y": -0.35, "Fe1": 2.4, "Fe2": 2.59, "Fe3": 2.7, "Fe4": 2.86, "Si": -0.13}, "spin_polarisation_at_fermi_level_percent": -47, "list_of_orders": [{"order": "parallel spins", "energy_meV_per_magnetic_atom": 0}, {"order": "spins opposed in none of the Fe4–Fe4 pairs at 2.38 Å, none of the Fe2–Fe2 pairs at 2.39 Å, all of the Fe2–Fe3 pairs at 2.43 Å, none of the Fe1–Fe4 pairs at 2.58 Å and none of the Fe3–Fe4 pairs at 2.59 Å", "energy_meV_per_magnetic_atom": 144}, {"order": "spins opposed in all of the Fe4–Fe4 pairs at 2.38 Å, none of the Fe1–Fe4 pairs at 2.58 Å and all of the Fe3–Fe4 pairs at 2.59 Å (2.7 μB on only 9/11 of the Fe)", "energy_meV_per_magnetic_atom": 194}]}, "ground_state": {"method": "r²SCAN", "program": "dft", "energy_above_hull_meV_per_atom": 63}, "notes_on_the_results": {"notes": ["By their coarse meshes of k-points, the list's energies can be several meV off.", "The polarisation is averaged over about 0.1 eV, and is negative since it favours the minority spin.", "The opposed moments on Y are too small to count in the order's name, and over 0.5 μB they would make it ferrimagnetic.", "This is the lowest state found from 21 collinear starts. The list's distances and energies, per Fe, are from rougher runs with fewer k-points, on the structure relaxed from parallel spins. The list leaves out further states, from +255 up."]}}